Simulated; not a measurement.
{"formula": "CaSc4Se5", "space_group": "C2/m", "property": "electric field gradients and quadrupole couplings", "method": {"name": "r²SCAN", "program": "dft", "known_error": "In our tests on 74 crystals, 83 quadrupole couplings of various elements lay typically 10% from the measured ones, and within 25% four times in five, though small ones can be far off."}, "notes": ["The gradients are for atoms at rest. Vzz is the tensor's principal value of largest size. A coupling is the size of eQVzz/h, for the isotope's tabulated quadrupole moment Q (Stone, IAEA, INDC(NDS)-0833, 2021). A site's number counts its element's sites in the structure's order."], "caution": "Some of these results are doubtful; see the notes after them.", "values": {"sites": {"Ca": {"Vzz_1e21_V_per_m2": 0.27, "asymmetry": 0.22, "isotope": "43Ca", "quadrupole_coupling_size_MHz": 0.27, "highest_NQR_line_MHz": 0.058}, "Sc1": {"Vzz_1e21_V_per_m2": 0.09, "asymmetry": 0.15, "Vzz_axis": "along a", "isotope": "45Sc", "quadrupole_coupling_size_MHz": 0.486, "highest_NQR_line_MHz": 0.104}, "Sc2": {"Vzz_1e21_V_per_m2": -0.38, "asymmetry": 0.38, "Vzz_axis": "towards a neighbouring Se", "isotope": "45Sc", "quadrupole_coupling_size_MHz": 2.05, "highest_NQR_line_MHz": 0.432}, "Se1": {"Vzz_1e21_V_per_m2": 1.25, "asymmetry": 0.71}, "Se2": {"Vzz_1e21_V_per_m2": -4.03, "asymmetry": 0.02}, "Se3": {"Vzz_1e21_V_per_m2": 4.12, "asymmetry": 0.13}}}, "structure": {"cell": {"a": 13.032, "b": 3.914, "c": 9.614, "beta": 119.45}, "sites": [["Ca", "2a", 0, 0, 0], ["Sc", "4i", 0.1934, 0, 0.7808], ["Sc", "4i", 0.4075, 0, 0.5943], ["Se", "2c", 0, 0, 0.5], ["Se", "4i", 0.2011, 0, 0.3103], ["Se", "4i", 0.3903, 0, 0.1018]], "relaxed_in": "r²SCAN", "starting_structure": "a calculated one from the Alexandria database"}, "ground_state": {"method": "r²SCAN", "program": "dft", "energy_above_hull_meV_per_atom": 46, "magnetic_order": "none"}, "notes_on_the_results": {"notes": ["At Ca, Se1, Se2 and Se3, a coarser mesh of k-points may change the gradient by up to a quarter, or by 0.04 × 10²¹ V/m² where it is small."]}, "run_times": {"this_property": ["r²SCAN single point with electric field gradients, 2 runs (10 atoms): 25 s (864 k-points) and 27 s (2,100 k-points) on 16 vCPUs (AMD EPYC)."]}}